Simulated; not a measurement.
{"film": "Ir", "face": "Ir(211)", "precursor": "Ir(EtCp)(chd)", "co_reactants": ["NH3"], "abbreviations": {"EtCpH": "1-ethylcyclopentadiene, C7H10", "EtCp": "ethylcyclopentadienyl, C7H9", "chd": "1,3-cyclohexadiene, C6H8", "C6H6": "benzene, C6H6"}, "about": "A calculated cycle of thermal atomic layer deposition (ALD), in growth on one face of the film itself, so it says nothing of nucleation on another material. Its values are calculated, and use a measurement only where they say so. The precursor and the process may never have been tried, and volatility wasn't calculated. * marks an adsorbed species, (g) a gas and (s) a solid. Formulas show which atoms are joined, and no multiple bonds.", "caveat": "In rev-vdW-DF2's tests of this slab with Cl, CO and an adatom, a finer k-mesh than the energies' moved an energy of adsorption by up to 0.008 eV (0.4%), a wider cell (where the site was the same) by 0.009 eV (0.5%), and more held layers by 0.02 eV (1.2%), where the percentages are of those energies' mean size.", "series": ["Thermal ALD on Ir(211) with NH3, in which the metal's precursor changes", "Thermal ALD on Ir(211) from Ir(EtCp)(chd), in which the co-reactant changes", "Thermal ALD from Ir(EtCp)(chd) and NH3, in which the film or its face changes"], "conditions": "Ir(EtCp)(chd) at 10 Pa for 2 s, then NH3 at 100 Pa for 10 s, each followed by 5 s in vacuum.", "method": {"slab": "The slab was cut from the crystal at rev-vdW-DF2's lattice (a = 3.859 Å), and is 8.5 Å thick, with its lowest 50% of atoms held. It has (111) terraces three atoms wide, between (100) steps.", "dft": "Plane-wave PAW DFT in our DFT code. Each adsorbed fragment and each step was calculated alone on a slab about 11 to 14 Å wide. Learned potentials proposed poses and paths, and rev-vdW-DF2 gave the structures and the adsorbates' harmonic vibrations. r²SCAN+rVV10, optB88-vdW and RPBE are single points on those. optB88-vdW is close kin to rev-vdW-DF2, so their agreement shows little. RPBE has no dispersion, and can leave a molecule unbound on those structures, which acts as a false barrier to its landing, so its kinetics means little for bulky precursors.", "network": "The steps were listed by rule: the loss of each ligand, the scissions of small fragments, chosen transfers of H and of ligands, and the ways to volatile products. A step outside that list may be faster. A metal complex or silane that any of our cycles doses is taken only in the pose in which it lands, even where a step makes it on the face. Some have a form that is lower by 0.2 to about 2 eV, so such a step can be far too slow. A larger ligand breaks down only by the one or two routes that a rough search with the learned potential PET-MAD found easiest, and takes H in one order. That choice matters: for one Ru precursor, adding other cycles' carbon fragments cut the growth 7 to 600 times, and the precursor's own deposition thousands of times.", "rates": "Harmonic transition-state theory, on the adsorbates' own modes less a saddle's lowest, with those under 50 cm⁻¹ raised to that, and ideal gases with their full entropy. There's no tunnelling, and equivalent paths count once. Diffusion and a molecule's landing in its adsorbed state are assumed to have no barrier. An atom joins or leaves a solid, with no barrier, as a bare adatom. On a flat face a lone one usually lies well above the solid, so the last ligand may leave more easily at a real step or island. A metal atom can also do so with one of the face's O, as at a kink, and in a further run with one halogen. Either can give etching, which may or may not be real. Where DFT's layers of a compound film's own elements, or of Al or Zn, gather into islands, atoms also pass straight between those and the solids, which can speed etching as well as growth, though a step's values are a lone adatom's. Other atoms first have to leave theirs.", "simulation": "Our own mean-field rate equations, with 15 sites a nm² and nothing fitted to measurements, ran from the clean face for up to 100 cycles. Residues can go on building up for thousands, so even a growth that isn't marked as still changing may later fall, or stop. By-products never return, one with a metal, Si or B but no C or H leaves no faster than its vapour pressure in that functional allows (where it isn't also a reactant, and the calculated solids and 100 Pa of O2 can make it up; RPBE's is often many powers of ten above the others', and can give false etching), and the face keeps its structure. In a cycle, residues stay on top and block the face, and a solid that their chemical potentials favour is only noted. The precursor was also run by itself, on the steps that all its cycles on this face share, and once more with its metal's carbides, nitrides, oxides and phosphides free to grow and one atomic layer of the film within reach. Any carbon of its own can also become graphite, with no barrier, in a third such run, and in no other. In those three its own O, and its N except on a nitride, are crowded as its other fragments are. No other solid has a surface of its own, so the model can miss the growth of an oxide that ends a real window. The cycles ended sooner only where they repeated exactly, or were very slow to integrate. Any others are marked as still changing if their deposit varied by over 5% plus 0.005 atoms a nm² in the last 30, unless they swing. A swing's mean can depend on the time steps. Bare foreign adatoms that are under 1e-20 a site name no solid, unless the face also holds islands of them, or bare carbon chains.", "crowding": "A fragment's binding weakens as in DFT's layers of it, or of one with the same two or more atoms other than H, and steeply beyond the densest, which a small cell can make too sharp for a large ligand. Any other, and NH3, is raised by the layer's spreading pressure times its van der Waals footprint, and if it's volatile by at most its binding. Any attraction in DFT's layers is left out, unless single atoms gather into islands. A gas with a calculated vapour pressure counts as volatile above 1e-4 Pa, a sharp switch that can itself start or stop the growth. Only this cycle's own layers lend their curves, so another cycle on this face may crowd the same fragment differently. A molecule that may lie on top of the layer takes almost no room, so one that evaporates slowly can pile up past a layer. A metal complex's saddle is raised as its reactants are, and any other by the mean of its two sides. There are no hydrogen bonds between unlike species, so NH3 and H2O are hindered too much. In 5678 of our rev-vdW-DF2 calculations of a fragment or a saddle in a layer of another, made after this rule was chosen, the mean rise was 0.52 eV, and 0.80 eV by this rule, whose mean error was 0.50 eV (77% of the rises' mean size). 40% of those layers were of O, CO, Cl or F, and 75% on pure metals. A full layer can jam, since a step's products need their whole size in it, which can give a false lack of growth. Growth can be very sensitive to those sizes: making one residue 7% smaller cut one cycle's a hundredfold, and giving fragments that differ only in H their own sizes, in place of one, moved some onsets by over 200 K, in several functionals alike. The model also assumes that H crowds only H, that bare metal atoms crowd only each other, that a co-reactant's own O, N, halogen, Si, B, Al or Zn species crowd only each other (but for O beside a halide or oxide precursor), and that all the rest crowd each other. In DFT's layers those groups do crowd each other. The assumption stands in for a real layer's defects and for reactions on top of it, so the groups' amounts can add up to more than a real face holds. One further run has a single group. Where a layer was calculated in two cells, and its lone fragment binds more strongly in the wider one than in the narrower, that gain is left out, as is any smaller repulsion."}, "checks_against_measurements": ["This model missed our pass mark against published processes (70% of each outcome right, and temperatures within 50 K, better than guessing their median and 75% in order). So did an earlier version, whose cases guided its changes. It ran at its own doses, on flat faces, and is fitted to no case, but wasn't built blind to any. Growth counted, self-limited or not, at any temperature that the paper tried, unless one foreign solid stayed favoured. The figures are rev-vdW-DF2's. Its new cases are too few for a pass. Of 6 processes that grew the metal, it grew it in 3, but all of those are just old cases with one more dose. In 6 that grew an oxide or a nitride, it grew no metal, but nothing else either. For 7 precursors, its temperatures of decomposition were a mean 219 K from the published ones (42% of the absolute temperature; +162 K with its sign), or 120 K (23%; +40 K) if their carbon can become graphite, against 85 K for guessing their median. Many of the published ones are only upper bounds, and one is disputed. On the old cases, which are no test of the changes, it grew the metal in 19 of the 24 that did (RPBE in 4, and rev-vdW-DF2 in 2 if every adsorbate crowds every other), and wrongly in 3 of the 11 that didn't. It was off by 78 K (16%; +58 K) in 18 lowest reported temperatures of growth, against 47 K for guessing, and by 267 K (50%; +255 K) in 8 of decomposition, or 126 K (24%; +37 K) with graphite, against 86 K. Temperatures outside 50 to 650 °C count as those ends, and without graphite 9 of the 15 precursors didn't decompose below 650 °C. Most of the processes that grew the metal burn the ligands of Ru, Rh or Ir, and none confirms the model's growth from a chloride, or of a silicide or an aluminide.", "Against the tabulated enthalpies of 26 whole reactions of 12 precursors (halides, carbonyls and RuO₄), for each molecule of precursor, the mean absolute error was 1.57 eV (47% of the mean size) in rev-vdW-DF2, 1.59 (47%) in r²SCAN+rVV10, 1.94 (57%) in optB88-vdW and 1.76 (52%) in RPBE. Every one was too far uphill in every method, so the methods' spread doesn't show this error. VASP repeated three of them in all but RPBE, and was a further 0.05 to 0.36 eV uphill (2% to 13% of the error). In rev-vdW-DF2, 93 differences between them of over 0.3 eV (5.1 on average) were 15% off, and 95% had the right sign. So rev-vdW-DF2 missed our pass mark (0.5 eV and 15%). For 3 that burn two precursors' ligands, the mean absolute error was 5.53 eV (8.9% of the mean size) in rev-vdW-DF2, 4.46 (7.1%) in r²SCAN+rVV10, 5.67 (9.1%) in optB88-vdW and 4.88 (7.8%) in RPBE. So rev-vdW-DF2 missed our pass mark (the same).", "Against 15 barriers of small molecules on Ru, Rh, Ir and NiAl, derived from measurements (three are those of functionals that match molecular beams, one of them RPBE), the mean absolute error was 0.41 eV (46% of the mean size) in rev-vdW-DF2, 0.50 (55%) in r²SCAN+rVV10, 0.35 (39%) in optB88-vdW and 0.16 (18%) in RPBE. On average rev-vdW-DF2 put the 7 from the gas 0.56 eV (77%) too low, the 5 splittings on the surface 0.29 eV (31%) too low and the 3 recombinations 0.28 eV (22%) too high. In rev-vdW-DF2, 29 differences between them of over 0.2 eV (0.87 on average) were 58% off, and 86% had the right sign. So rev-vdW-DF2 missed our pass mark (0.2 eV and 25%, with differences under 50% off and 85% right in sign). RPBE met it. Trends between faces are barely tested. No measured case had a halogen, a precursor or a large ligand, or was on Mo or a silicide.", "Against 9 binding energies of H, O and small molecules on Ru, Rh and Ir, derived from measurements, the mean absolute error was 0.33 eV (29% of the mean size) in rev-vdW-DF2, 0.49 (43%) in r²SCAN+rVV10, 0.33 (29%) in optB88-vdW and 0.29 (25%) in RPBE. In rev-vdW-DF2, all of them were too strong. RPBE's error is mostly that of NH₃ and two alkanes, which it binds too weakly or not at all. In rev-vdW-DF2, 7 differences between them of over 0.2 eV (0.61 on average) were 25% off, and 100% had the right sign. So rev-vdW-DF2 missed our pass mark (0.2 eV and 25%, with differences under 50% off and 85% right in sign). Trends between faces are barely tested. No measured case had a halogen, a precursor or a large ligand, or was on Mo or a compound."], "this_network": {"fragments": 82, "steps": {"with a saddle": 104, "with no saddle on their lowest proposed path": 2, "with an estimated top": 1}, "layers": 13}, "how_steps_are_given": "Each functional's list is the reaction energy and the barrier (electronic, in eV), and log10 of the rate constant per second at 200, 300 and 400 °C. All are for the bare face, and count from reactants that lie apart, so crowding changes them. A rate is the constant times each reactant's coverage, and a landing's is for one site at its dose's pressure. The bonds and the prefactor are rev-vdW-DF2's, and the prefactor goes with the electronic barrier at 300 °C. The lists of fastest steps rank only scissions, chosen transfers and desorption, and not additions or most other reverse steps, which may be faster.", "cycle": {"simulation": "rev-vdW-DF2's at 400 °C", "outcome": "self-limited growth", "its last cycle's balance for each Ir atom, to two figures, without traces but with side reactions, which an endless supply of gas can make huge": "Ir(EtCp)(chd)(g) + 29000 NH3(g) → Ir(s) + 0.57 cyclo[C(CHCH3)CHCHCHCH](g) + 0.85 C6H6(g) + 3.9 HCN(g) + 44000 H2(g) + 15000 N2(g)", "doubt": "For its gases to leave at 400 °C, the model's crowding has to weaken their binding: cyclo[C(CHCH3)CHCHCHCH]'s by at least 1.2 eV. On a real face they may stay, or react in another way.", "route": "One closed route along that cycle's net flows, for one unit of Ir. Others run beside it, so its net reaction needn't be the balance.", "net": {"reaction": "Ir(EtCp)(chd)(g) + 7 NH3(g) → Ir(s) + C6H6(g) + 7 HCN(g) + 25/2 H2(g)", "electronic energy, and free energy at 200, 300 and 400 °C with each gas at 1 bar, in eV": {"rev-vdW-DF2": [14.64, 3.69, 2.01, 0.3], "r²SCAN+rVV10": [16.47, 5.52, 3.84, 2.13], "optB88-vdW": [13.76, 2.81, 1.13, -0.58], "RPBE": [13.53, 2.58, 0.9, -0.81]}, "agreement": "The functionals agree on the sign at 300 °C, where they differ by up to 2.94 eV, or 149% of its mean size.", "by_other_methods": {"about": "Enthalpy at 298 K, partly from measurement. The gases and the solid's free atoms are in each method, in Gaussians, with rev-vdW-DF2's vibrations. The atoms condense by their elements' measured enthalpies of sublimation (CRC Handbook, 2000), and a compound forms from its elements in rev-vdW-DF2. It has no spin–orbit coupling, whose lowering of a heavy atom would put deposition further downhill. No rate or simulation uses it. Against the tabulated enthalpies of 12 reductions of gaseous halides and oxides by H₂, the mean absolute error was 0.46 eV (20% of the mean size) in ωB97M-V, 0.55 (23%) in ωB97M(2) and 0.35 (15%) in CCSD(T). So ωB97M-V missed our pass mark (0.5 eV and 15%). On the 26 reactions by which the slabs' methods were checked, the mean absolute error was 0.72 eV (21% of the mean size) in ωB97M-V, 0.85 (25%) in ωB97M(2) and 0.32 (9.4%) in CCSD(T). On the 3 that burn ligands, the mean absolute error was 1.68 eV (2.7% of the mean size) in ωB97M-V, 1.68 (2.7%) in ωB97M(2) and 0.32 (2.1%) in CCSD(T) (on the 1 that gave a value). No scored case had Rh or Ir.", "enthalpy_at_25_°C_eV": {"CCSD(T)": 11.92, "ωB97M-V": 12.69, "ωB97M(2)": 12.9}}}, "doses": [{"dose": "Ir(EtCp)(chd)", "sum": "Ir(EtCp)(chd)(g) → Ir(s) + C6H6(g) + CCHCHC(C)CC* + 9/2 H2(g)", "steps": [{"step": "Ir(EtCp)(chd)(g) → Ir(EtCp)(chd)*", "rev-vdW-DF2": [-4.97, 0.0, 3.6, 3.6, 3.5], "r²SCAN+rVV10": [-5.69, 0.0, 3.6, 3.6, 3.5], "optB88-vdW": [-4.84, 0.0, 3.6, 3.6, 3.5], "RPBE": [-1.91, 0.0, 3.6, 3.6, 3.5]}, {"step": "Ir(EtCp)(chd)* → Ir(chd)* + (EtCp)*", "rev-vdW-DF2": [-1.4, 0.11, 11.9, 12.1, 12.3], "r²SCAN+rVV10": [-1.47, 0.11, 11.9, 12.1, 12.3], "optB88-vdW": [-1.41, 0.11, 12.0, 12.1, 12.3], "RPBE": [-1.57, 0.08, 12.2, 12.3, 12.4], "bonds_at_the_saddle": "Ir–C 2.69 Å", "log10_prefactor": 13.1}, {"step": "Ir(chd)* → Ir(cyclo[CH2CHCHCHCHCH])* + H*", "rev-vdW-DF2": [-0.58, 0.36, 10.0, 10.5, 10.9], "r²SCAN+rVV10": [-0.7, 0.31, 10.6, 11.0, 11.3], "optB88-vdW": [-0.5, 0.45, 9.0, 9.7, 10.2], "RPBE": [-0.48, 0.44, 9.2, 9.8, 10.3], "bonds_at_the_saddle": "C–H 1.39 Å", "log10_prefactor": 13.7}, {"step": "(EtCp)* → cyclo[C(CHCH3)CHCHCHCH]* + H*", "rev-vdW-DF2": [-0.53, 0.4, 9.7, 10.3, 10.7], "r²SCAN+rVV10": [-0.69, 0.42, 9.6, 10.1, 10.5], "optB88-vdW": [-0.46, 0.37, 10.1, 10.6, 10.9], "RPBE": [-0.24, 0.46, 9.1, 9.8, 10.2], "bonds_at_the_saddle": "C–H 1.72 Å", "log10_prefactor": 13.8}, {"step": "Ir(cyclo[CH2CHCHCHCHCH])* → Ir* + cyclo[CH2CHCHCHCHCH]*", "rev-vdW-DF2": [-0.04, 0.89, 3.9, 5.4, 6.6], "r²SCAN+rVV10": [-0.05, 0.91, 3.7, 5.3, 6.5], "optB88-vdW": [-0.02, 0.94, 3.4, 5.1, 6.3], "RPBE": [0.01, 1.07, 2.0, 3.9, 5.3], "bonds_at_the_saddle": "Ir–C 2.53 Å", "log10_prefactor": 13.3}, {"step": "cyclo[C(CHCH3)CHCHCHCH]* → cyclo[C(CHCH2)CHCHCHCH]* + H*", "rev-vdW-DF2": [-0.57, 0.38, 9.4, 9.9, 10.3], "r²SCAN+rVV10": [-0.68, 0.36, 9.7, 10.2, 10.5], "optB88-vdW": [-0.46, 0.52, 8.0, 8.7, 9.3], "RPBE": [-0.53, 0.51, 8.1, 8.8, 9.3], "bonds_at_the_saddle": "C–H 1.44 Å", "log10_prefactor": 13.3}, {"step": "cyclo[C(CHCH2)CHCHCHCH]* → cyclo[C(CHCH)CHCHCHCH]* + H*", "rev-vdW-DF2": [0.08, 0.68, 7.0, 8.0, 8.8], "r²SCAN+rVV10": [-0.02, 0.65, 7.3, 8.3, 9.0], "optB88-vdW": [0.19, 0.8, 5.8, 7.0, 7.9], "RPBE": [0.3, 0.87, 5.0, 6.4, 7.4], "bonds_at_the_saddle": "C–H 1.50 Å", "log10_prefactor": 14.0}, {"step": "cyclo[C(CHCH)CHCHCHCH]* → cyclo[C(CHCH)CCHCHCH]* + H*", "rev-vdW-DF2": [-0.27, 0.8, 6.3, 7.5, 8.4], "r²SCAN+rVV10": [-0.46, 0.73, 7.0, 8.1, 8.9], "optB88-vdW": [-0.11, 0.95, 4.7, 6.2, 7.3], "RPBE": [0.15, 1.2, 2.0, 4.0, 5.4], "bonds_at_the_saddle": "C–H 1.47 Å", "log10_prefactor": 14.6}, {"step": "cyclo[C(CHCH)CCHCHCH]* → cyclo[C(CCH)CCHCHCH]* + H*", "rev-vdW-DF2": [-0.34, 0.65, 7.4, 8.4, 9.2], "r²SCAN+rVV10": [-0.49, 0.59, 8.1, 9.0, 9.7], "optB88-vdW": [-0.25, 0.75, 6.4, 7.7, 8.5], "RPBE": [-0.3, 0.71, 6.8, 8.0, 8.8], "bonds_at_the_saddle": "C–H 1.48 Å", "log10_prefactor": 14.2}, {"step": "cyclo[CH2CHCHCHCHCH]* → C6H6* + H*", "rev-vdW-DF2": [-0.47, 0.67, 8.0, 9.0, 9.8], "r²SCAN+rVV10": [-0.59, 0.69, 7.8, 8.9, 9.7], "optB88-vdW": [-0.4, 0.69, 7.9, 8.9, 9.7], "RPBE": [-0.36, 0.7, 7.7, 8.8, 9.6], "bonds_at_the_saddle": "C–H 1.59 Å", "log10_prefactor": 15.0}, {"step": "cyclo[C(CCH)CCHCHCH]* → cyclo[C(CCH)CCCHCH]* + H*", "rev-vdW-DF2": [0.48, 1.27, 1.8, 4.0, 5.5], "r²SCAN+rVV10": [0.63, 1.48, -0.4, 2.2, 4.0], "optB88-vdW": [0.35, 1.17, 2.9, 4.9, 6.3], "RPBE": [-0.04, 0.86, 6.2, 7.6, 8.6], "bonds_at_the_saddle": "C–H 1.50 Å", "log10_prefactor": 15.2}, {"step": "cyclo[C(CCH)CCCHCH]* → CHCC(C)CHCHC*", "rev-vdW-DF2": [-0.39, 0.9, 3.5, 5.2, 6.4], "r²SCAN+rVV10": [-0.42, 0.91, 3.4, 5.1, 6.3], "optB88-vdW": [-0.42, 0.88, 3.8, 5.4, 6.5], "RPBE": [-0.4, 0.91, 3.4, 5.1, 6.3], "bonds_at_the_saddle": "C–C 1.90 Å", "log10_prefactor": 13.1}, {"step": "CHCC(C)CHCHC* → CCHCHC(C)CC* + H*", "rev-vdW-DF2": [0.03, 0.92, 5.0, 6.5, 7.6], "r²SCAN+rVV10": [-0.1, 0.86, 5.6, 7.0, 8.0], "optB88-vdW": [0.07, 0.97, 4.5, 6.1, 7.2], "RPBE": [0.11, 0.99, 4.2, 5.9, 7.1], "bonds_at_the_saddle": "C–H 1.44 Å", "log10_prefactor": 14.6}, {"step": "C6H6* → C6H6(g)", "rev-vdW-DF2": [2.67, 2.67, -10.5, -5.6, -2.2], "r²SCAN+rVV10": [3.14, 3.14, -15.4, -9.7, -5.7], "optB88-vdW": [2.47, 2.47, -8.3, -3.8, -0.7], "RPBE": [1.11, 1.11, 6.1, 8.1, 9.5], "log10_prefactor": 17.9}, {"step": "2 H* → H2*, with no saddle by assumption", "times": "9/2", "note": "Many starts of H2* fell apart as they relaxed on the learned potential PET-MAD, so the simulation lets it split and rejoin with no saddle, beside any path that has one. DFT didn't test that.", "reaction_energy_eV": {"rev-vdW-DF2": 1.48, "r²SCAN+rVV10": 1.76, "optB88-vdW": 1.35, "RPBE": 1.31}}, {"step": "H2* → H2(g)", "times": "9/2", "rev-vdW-DF2": [0.06, 0.06, 11.6, 11.6, 11.5], "r²SCAN+rVV10": [0.07, 0.07, 11.5, 11.5, 11.4], "optB88-vdW": [0.07, 0.07, 11.4, 11.4, 11.4], "RPBE": [-0.02, 0.0, 12.4, 12.2, 12.1], "log10_prefactor": 12.1}, {"step": "Ir* → Ir(s)", "reaction_energy_eV": {"rev-vdW-DF2": -0.52, "r²SCAN+rVV10": -0.51, "optB88-vdW": -0.49, "RPBE": -0.47}}]}, {"dose": "NH3", "sum": "CCHCHC(C)CC* + 7 NH3(g) → 7 HCN(g) + 8 H2(g)", "steps": [{"step": "NH3(g) → NH3*", "times": "7", "rev-vdW-DF2": [-1.46, 0.0, 5.3, 5.2, 5.2], "r²SCAN+rVV10": [-1.63, 0.0, 5.3, 5.2, 5.2], "optB88-vdW": [-1.43, 0.0, 5.3, 5.2, 5.2], "RPBE": [-0.95, 0.0, 5.3, 5.2, 5.2]}, {"step": "NH3* → NH2* + H*", "times": "7", "rev-vdW-DF2": [-0.61, 0.92, 4.3, 5.8, 6.8], "r²SCAN+rVV10": [-0.71, 0.9, 4.5, 5.9, 6.9], "optB88-vdW": [-0.57, 0.96, 3.8, 5.3, 6.4], "RPBE": [-0.53, 0.99, 3.5, 5.1, 6.2], "bonds_at_the_saddle": "N–H 1.37 Å", "log10_prefactor": 13.8}, {"step": "NH2* → NH* + H*", "times": "7", "rev-vdW-DF2": [0.11, 1.38, 0.6, 2.8, 4.4], "r²SCAN+rVV10": [0.07, 1.41, 0.3, 2.5, 4.1], "optB88-vdW": [0.14, 1.44, -0.1, 2.2, 3.9], "RPBE": [0.14, 1.51, -0.8, 1.6, 3.4], "bonds_at_the_saddle": "N–H 1.48 Å", "log10_prefactor": 14.9}, {"step": "NH* → H* + N*", "times": "7", "rev-vdW-DF2": [-0.14, 1.17, 2.2, 4.1, 5.4], "r²SCAN+rVV10": [-0.24, 1.15, 2.4, 4.2, 5.5], "optB88-vdW": [-0.11, 1.23, 1.5, 3.5, 4.9], "RPBE": [-0.13, 1.27, 1.0, 3.1, 4.6], "bonds_at_the_saddle": "N–H 1.41 Å", "log10_prefactor": 14.3}, {"step": "CCHCHC(C)CC* + H* → CHCC(C)CHCHC*", "rev-vdW-DF2": [-0.03, 0.89, 4.2, 5.8, 7.0], "r²SCAN+rVV10": [0.1, 0.97, 3.3, 5.1, 6.4], "optB88-vdW": [-0.07, 0.9, 4.0, 5.7, 6.9], "RPBE": [-0.11, 0.89, 4.2, 5.8, 7.0], "bonds_at_the_saddle": "C–H 1.44 Å", "log10_prefactor": 13.6}, {"step": "CHCC(C)CHCHC* → CHCCCHCHC* + C*", "rev-vdW-DF2": [-0.19, 1.6, -3.3, -0.4, 1.6], "r²SCAN+rVV10": [-0.42, 1.65, -3.8, -0.9, 1.2], "optB88-vdW": [-0.1, 1.77, -5.2, -2.0, 0.3], "RPBE": [-0.04, 1.89, -6.5, -3.0, -0.6], "bonds_at_the_saddle": "C–C 2.07 Å", "log10_prefactor": 13.6}, {"step": "CHCCCHCHC* → CCHCHC* + CHC*", "rev-vdW-DF2": [-0.47, 1.07, 2.2, 4.1, 5.5], "r²SCAN+rVV10": [-0.6, 1.09, 1.9, 3.9, 5.3], "optB88-vdW": [-0.3, 1.15, 1.3, 3.3, 4.8], "RPBE": [-0.37, 1.23, 0.4, 2.6, 4.2], "bonds_at_the_saddle": "C–C 1.76 Å", "log10_prefactor": 13.5}, {"step": "CCHCHC* → CHCHC* + C*", "rev-vdW-DF2": [-0.35, 1.17, 1.0, 3.1, 4.6], "r²SCAN+rVV10": [-0.51, 1.11, 1.6, 3.6, 5.0], "optB88-vdW": [-0.35, 1.21, 0.6, 2.8, 4.3], "RPBE": [-0.3, 1.25, 0.2, 2.4, 4.0], "bonds_at_the_saddle": "C–C 1.73 Å", "log10_prefactor": 13.4}, {"step": "CHCHC* → CHC* + CH*", "rev-vdW-DF2": [-0.16, 1.4, -1.1, 1.4, 3.2], "r²SCAN+rVV10": [-0.22, 1.37, -0.8, 1.6, 3.4], "optB88-vdW": [-0.1, 1.43, -1.5, 1.1, 2.9], "RPBE": [-0.15, 1.45, -1.6, 1.0, 2.8], "bonds_at_the_saddle": "C–C 2.07 Å", "log10_prefactor": 13.7}, {"step": "CHC* → CH* + C*", "times": "2", "rev-vdW-DF2": [0.23, 1.35, -0.8, 1.7, 3.4], "r²SCAN+rVV10": [0.16, 1.33, -0.7, 1.8, 3.5], "optB88-vdW": [0.19, 1.31, -0.4, 1.9, 3.6], "RPBE": [0.15, 1.32, -0.5, 1.9, 3.6], "bonds_at_the_saddle": "C–C 2.28 Å", "log10_prefactor": 13.5}, {"step": "CH* → C* + H*", "times": "3", "rev-vdW-DF2": [0.05, 0.94, 4.4, 6.0, 7.1], "r²SCAN+rVV10": [-0.08, 0.89, 4.9, 6.4, 7.4], "optB88-vdW": [0.09, 0.99, 3.9, 5.5, 6.7], "RPBE": [0.12, 0.99, 3.9, 5.5, 6.7], "bonds_at_the_saddle": "C–H 1.51 Å", "log10_prefactor": 14.2}, {"step": "C* + N* → CN*", "times": "7", "rev-vdW-DF2": [0.1, 1.28, -0.5, 1.8, 3.5], "r²SCAN+rVV10": [0.18, 1.38, -1.7, 0.9, 2.7], "optB88-vdW": [0.16, 1.32, -1.0, 1.5, 3.2], "RPBE": [0.27, 1.41, -1.9, 0.7, 2.5], "bonds_at_the_saddle": "C–N 2.09 Å", "log10_prefactor": 13.1}, {"step": "CN* + H* → HCN*", "times": "7", "rev-vdW-DF2": [0.4, 0.92, 3.3, 5.0, 6.3], "r²SCAN+rVV10": [0.54, 0.98, 2.7, 4.5, 5.8], "optB88-vdW": [0.24, 0.92, 3.3, 5.0, 6.2], "RPBE": [0.12, 0.92, 3.3, 5.0, 6.2], "bonds_at_the_saddle": "C–H 1.49 Å", "log10_prefactor": 13.1}, {"step": "HCN* → HCN(g)", "times": "7", "rev-vdW-DF2": [2.01, 2.01, -4.5, -0.9, 1.6], "r²SCAN+rVV10": [2.27, 2.27, -7.3, -3.2, -0.4], "optB88-vdW": [1.92, 1.92, -3.6, -0.1, 2.3], "RPBE": [1.42, 1.42, 1.8, 4.3, 6.0], "log10_prefactor": 16.7}, {"step": "2 H* → H2*, with no saddle by assumption", "times": "8", "values": "as above"}, {"step": "H2* → H2(g)", "times": "8", "values": "as above"}]}]}, "competing_reactions": {"fastest_steps_of_each_reactant_and_ligand": {"Ir(EtCp)(chd)*": [{"step": "Ir(EtCp)(chd)* → Ir(chd)* + (EtCp)*", "values": "as above"}, {"step": "Ir(EtCp)(chd)* → Ir(cyclo[CH2CHCHCHCHCH])(EtCp)* + H*", "note": "Its top is the highest of several saddles.", "rev-vdW-DF2": [-1.3, 0.13, 11.3, 11.5, 11.7], "r²SCAN+rVV10": [-1.5, 0.15, 11.1, 11.4, 11.6], "optB88-vdW": [-1.22, 0.11, 11.5, 11.8, 11.9], "RPBE": [-1.23, 0.12, 11.5, 11.7, 11.8], "bonds_at_the_saddle": "C–H 1.14 Å", "log10_prefactor": 12.7}, {"step": "Ir(EtCp)(chd)* → Ir(cyclo[C(CHCH3)CHCHCHCH])(chd)* + H*", "rev-vdW-DF2": [-1.33, 0.31, 9.4, 9.9, 10.2], "r²SCAN+rVV10": [-1.54, 0.26, 9.9, 10.3, 10.6], "optB88-vdW": [-1.3, 0.37, 8.7, 9.3, 9.8], "RPBE": [-1.12, 0.4, 8.4, 9.1, 9.5], "bonds_at_the_saddle": "C–H 1.16 Å", "log10_prefactor": 12.6}, {"step": "Ir(EtCp)(chd)* → Ir(EtCp)(chd)(g)", "rev-vdW-DF2": [4.97, 4.97, -33.9, -24.6, -18.1], "r²SCAN+rVV10": [5.69, 5.69, -41.5, -30.9, -23.4], "optB88-vdW": [4.84, 4.84, -32.5, -23.4, -17.1], "RPBE": [1.91, 1.91, -1.3, 2.3, 4.8], "log10_prefactor": 19.1}], "NH3*": [{"step": "NH3* → NH2* + H*", "values": "as above"}, {"step": "NH3* + NH* → 2 NH2*", "rev-vdW-DF2": [-0.72, 0.8, 4.1, 5.4, 6.2], "r²SCAN+rVV10": [-0.78, 0.85, 3.6, 4.9, 5.9], "optB88-vdW": [-0.71, 0.8, 4.1, 5.3, 6.2], "RPBE": [-0.67, 0.92, 2.8, 4.3, 5.4], "bonds_at_the_saddle": "N–H 1.24 Å, H–N 1.38 Å", "log10_prefactor": 12.4}, {"step": "NH3* → NH3(g)", "rev-vdW-DF2": [1.46, 1.46, 1.0, 3.4, 5.1], "r²SCAN+rVV10": [1.63, 1.63, -0.8, 2.0, 3.9], "optB88-vdW": [1.43, 1.43, 1.3, 3.7, 5.4], "RPBE": [0.95, 0.95, 6.4, 7.9, 9.0], "log10_prefactor": 16.3}], "(EtCp)*": [{"step": "(EtCp)* → cyclo[C(CHCH3)CHCHCHCH]* + H*", "values": "as above"}], "chd*": [{"step": "chd* → cyclo[CH2CHCHCHCHCH]* + H*", "rev-vdW-DF2": [-0.51, 0.52, 8.4, 9.2, 9.7], "r²SCAN+rVV10": [-0.62, 0.47, 8.9, 9.6, 10.1], "optB88-vdW": [-0.42, 0.62, 7.4, 8.3, 9.0], "RPBE": [-0.27, 0.72, 6.3, 7.4, 8.2], "bonds_at_the_saddle": "C–H 1.39 Å", "log10_prefactor": 13.8}, {"step": "chd* → chd(g)", "rev-vdW-DF2": [3.42, 3.42, -17.6, -11.4, -7.0], "r²SCAN+rVV10": [3.89, 3.89, -22.6, -15.5, -10.5], "optB88-vdW": [3.31, 3.31, -16.4, -10.4, -6.2], "RPBE": [2.04, 2.04, -2.9, 0.7, 3.3], "log10_prefactor": 18.7}]}, "the_precursor_alone": {"about": "One dose and purge of the precursor on the clean face at 400 °C, in rev-vdW-DF2's simulation.", "gases_given_off_less_taken_up_per_nm2": {"H2(g)": 14, "Ir(EtCp)(chd)(g)": -4.4, "C6H6(g)": 3.4, "cyclo[C(CHCH3)CHCHCHCH](g)": 2.5}, "left_on_each_nm2": {"CCHCHC(C)CC*": 1.9, "CCHCHCC*": 0.98, "CHCHC*": 0.3}, "doubt": "For its gases to leave at 400 °C, the model's crowding has to weaken their binding: cyclo[C(CHCH3)CHCHCHCH]'s by at least 1.2 eV. On a real face they may stay, or react in another way.", "one_of_its_routes": "Ir(EtCp)(chd)(g) → Ir(s) + cyclo[C(CHCH3)CHCHCHCH](g) + C6H6(g) + 3/2 H2(g)", "steps": [{"step": "Ir(EtCp)(chd)(g) → Ir(EtCp)(chd)*", "values": "as above"}, {"step": "Ir(EtCp)(chd)* → Ir(chd)* + (EtCp)*", "values": "as above"}, {"step": "Ir(chd)* → Ir(cyclo[CH2CHCHCHCHCH])* + H*", "values": "as above"}, {"step": "(EtCp)* → cyclo[C(CHCH3)CHCHCHCH]* + H*", "values": "as above"}, {"step": "Ir(cyclo[CH2CHCHCHCHCH])* → Ir* + cyclo[CH2CHCHCHCHCH]*", "values": "as above"}, {"step": "cyclo[C(CHCH3)CHCHCHCH]* → cyclo[C(CHCH3)CHCHCHCH](g)", "rev-vdW-DF2": [3.97, 3.97, -22.5, -15.2, -10.1], "r²SCAN+rVV10": [4.53, 4.53, -28.4, -20.1, -14.3], "optB88-vdW": [3.8, 3.8, -20.6, -13.6, -8.8], "RPBE": [2.12, 2.12, -2.8, 1.1, 3.8], "log10_prefactor": 19.7}, {"step": "cyclo[CH2CHCHCHCHCH]* → C6H6* + H*", "values": "as above"}, {"step": "C6H6* → C6H6(g)", "values": "as above"}, {"step": "2 H* → H2*, with no saddle by assumption", "times": "3/2", "values": "as above"}, {"step": "H2* → H2(g)", "times": "3/2", "values": "as above"}, {"step": "Ir* → Ir(s)", "values": "as above"}]}, "by_thermodynamics": {"about": "Each reactant's most favourable overall reaction by itself or with the film, whatever its rate, among the calculated solids and this network's gases, by rev-vdW-DF2's free energy at 300 °C.", "Ir(EtCp)(chd)": {"reaction": "Ir(EtCp)(chd)(g) → Ir(s) + 35/4 C(s) + 17/4 CH4(g)", "electronic energy, and free energy at 200, 300 and 400 °C with each gas at 1 bar, in eV": {"rev-vdW-DF2": [-5.58, -7.75, -8.15, -8.54], "r²SCAN+rVV10": [-5.75, -7.93, -8.33, -8.71], "optB88-vdW": [-5.77, -7.94, -8.34, -8.73], "RPBE": [-4.66, -6.84, -7.24, -7.62]}, "agreement": "The functionals agree on the sign at 300 °C, where they differ by up to 1.10 eV, or 14% of its mean size."}, "NH3": {"reaction": "NH3(g) → 3/2 H2(g) + 1/2 N2(g)", "electronic energy, and free energy at 200, 300 and 400 °C with each gas at 1 bar, in eV": {"rev-vdW-DF2": [0.84, -0.01, -0.12, -0.24], "r²SCAN+rVV10": [0.99, 0.14, 0.03, -0.09], "optB88-vdW": [0.77, -0.08, -0.19, -0.31], "RPBE": [0.8, -0.05, -0.16, -0.28]}, "agreement": "The functionals disagree on the sign at 300 °C, where they differ by up to 0.22 eV, or 176% of its mean size."}}, "decomposition_in_the_gas": {"method": "Single points in Gaussian bases in our DFT code, on PBE0-D3(BJ) structures, for the single steps that a search with the learned potential OrbMol-v2 found likeliest. Saddles have transition-state theory's rates, and bonds that break without one a ceiling, from rejoining at every collision. The rates are for 10 Pa of the vapour in 100 Pa of N2, and are forward ones alone, so less is lost where the products rejoin. Surfaces, chains and routes of several steps aren't counted, and can be far faster. Against 5 measured rates of silanes' and aluminium alkyls' eliminations at high pressure, the rates were off by a mean factor of 18.1 in ωB97M-V, 19.8 in PBE0-D3(BJ) and 86.0 in r²SCAN-D4. As free-energy barriers, in ωB97M-V, 8 differences between them of over 0.2 eV (0.68 on average) were 29% off, and 100% had the right sign. So ωB97M-V missed our pass mark (tenfold, with differences under 50% off and 85% right in sign). No transition metal's rate was checked, nor the slowing at low pressure. These rates aren't in the simulation.", "Ir(EtCp)(chd)": {"fastest_at_400_°C": "Ir(EtCp)(chd) → Ir(cyclo[C(CH2)CHCHCHCH])(chd) + CH3", "doubts": ["A cyclic diene can pass its hydrogens to the metal and on to another ligand, or lose them as H2, in several steps, which the total lacks."], "log10 of a ceiling on the calculated channels' forward rate per second at 200, 300 and 400 °C": {"ωB97M-V": [-18.8, -12.1, -7.4], "PBE0-D3(BJ)": [-17.1, -10.7, -6.2], "r²SCAN-D4": [-13.6, -7.8, -3.8], "ωB97M(2)": [-19.1, -12.3, -7.6], "CCSD(T)": [-18.1, -11.6, -7.0]}}, "NH3": {"fastest_at_400_°C": "NH3 → NH2 + H", "log10 of a ceiling on the calculated channels' forward rate per second at 200, 300 and 400 °C": {"ωB97M-V": [-38.2, -29.6, -23.6], "PBE0-D3(BJ)": [-36.8, -28.6, -22.7], "r²SCAN-D4": [-36.3, -28.1, -22.3], "ωB97M(2)": [-38.4, -29.8, -23.8], "CCSD(T)": [-37.9, -29.4, -23.5]}}}}, "simulated_growth": {"about": "Simulated every 25 °C. Growth is the metal's atoms a nm² in the last cycle, and counts from 0.15. It's unlimited, as in chemical vapour deposition, if it's over 30 or if a dose of the precursor by itself still deposits over a quarter as much after 200 to 1,900 s of it, on the shared steps, which lack any traps or routes that this cycle's add. That deposit may then still be changing, by tenfold or more. What one reactant deposits otherwise is named at about that share, and etching is a net loss of the metal. Such rates assume an endless supply of gas. Self-limited growth needn't be saturated, since the cycle may clear the residues that stop a reactant by itself. A window is where growth is self-limited, the metal's share of the deposit is within 9 at.% of the film's, the precursor doesn't go on depositing with its residues, and no foreign solid is named. One is named only if it's favoured at the end of every dose (in unlimited growth, of the precursor's), among the elements and the incomplete set of compounds, nearly all binary, that were calculated. The face also has to hold over one atom a nm² of each of its foreign elements, even if only in whole ligands, so a solid may be favoured within a window too. Of several, the one that gains most for each of its atoms is named, though another may be more stable. Where the cycles swing, and no solid passes that test in all of them, one that passes it in over half of them is named. Wherever growth passed those tests as self-limited, up to five cycles were also run with the precursor's dose 100 times as long, and likewise with that of any co-reactant with Al or Zn. The precursor's part of a deposit is its metal, and that co-reactant's is all the rest. Unless that part was then under 4.5 atoms a nm², or under 7.5 times the usual growth, whole runs followed with the dose 10 and 100 times as long, and one that swings gives its mean. A rise from one length to the next is steep if each usual dose's length adds over 0.15 atoms a nm², and over a quarter of the usual growth. Growth doesn't count as self-limited where that part passes 45 atoms a nm² (80 for the precursor on a metal, with a co-reactant of Si or B, or with one of Al or Zn where the precursor alone deposits under 0.15) with or after a steep rise, even if it then levels off. Where the hundredfold dose gave under 45, but over 13.5 and over 22.5 times the usual growth, a dose 1,000 times as long was run too, which counts only if its own rise is steep. All those runs start from the clean face, which a longer dose can poison sooner, so a rise can be missed. The amounts are given up to 400 °C, and not for the further runs. All four functionals put every checked deposition from a halide, a carbonyl or RuO4 too far uphill, by about half of its enthalpy's mean size, so a lack of growth, or etching, may be false even where they agree.", "doubt": "At 525 to 575 °C in rev-vdW-DF2 the deposit rises in step with the precursor's dose, though the precursor alone deposits almost nothing. That run has only the shared steps, and may crowd the precursor's own O, N or Si differently, so either result may be false. In the model all sites are alike, and each fragment and top has the best place that was found, so on this face every site can act as the step's edge, and the terraces have no paths of their own. As the precursor lands, a ligand already lets go of much of its hold on the metal, so its binding includes that, and its first barriers aren't those of the whole molecule. Whether a search finds such a form is partly chance, and can make similar precursors' binding differ by over 2 eV. The precursor's carbon has no sink in the model's main runs, so any that stays shuts the face, and limits the growth by assumption. A lack of deposition by the precursor alone, or a window's upper end, is therefore no sign that it's stable. In the other limit, if its carbon can also become graphite with no barrier, which may be too easy, the precursor alone first goes on depositing at 50 °C in rev-vdW-DF2. Only bare C atoms and chains become graphite, so any other fragments can jam the face, and delay that by over 100 K. Growth counts as self-limited at 150 to 350 °C in optB88-vdW; 325 to 350 and 475 to 650 °C in RPBE, though it's unlimited at a lower temperature. Only thresholds tell the two apart, so it may still rise in step with the dose. Whether rev-vdW-DF2 has a window rests on which adsorbates are assumed to crowd each other.", "rev-vdW-DF2": {"°C": [100, 150, 200, 250, 300, 350, 400], "Ir in a cycle": [0.011, 0, 0.26, 0.73, 1.2, 4.4], "Ir from the precursor alone, with no sink for its carbon": [0, 0, 0, 0.0081, 0.013, 0.024, 0.093], "Ir from the precursor alone, if its residues can form solids, and its carbon graphite, with no barrier": [0, 0, 0, 0.0081, 0.027, 0.17], "atoms a nm² in a cycle with longer doses of Ir(EtCp)(chd)": {"375 °C": {"times as long": [1, 10, 100], "Ir": [1.3, 3.7, 7.6]}, "400 °C": {"times as long": [1, 10, 100], "Ir": [4.4, 9.8, 51]}}, "still_changing_in_the_last_cycle": "50 to 75 °C", "earlier_cycles_that_did_grow_where_the_last_doesn't,_if_ten_or_more": {"50 °C": 97, "75 °C": 72, "100 °C": 23}, "C left in broken ligands by its first dose": [15, 19, 19, 19, 19, 19, 19], "at_225_°C_where_the_cycles_give_no_growth": {"left_on_each_nm2": {"CHCC(C)CHCHC*": 0.061}, "most_limiting_step": "cyclo[C(CHCH3)CHCHCHCH]* → cyclo[C(CHCH3)CHCHCHCH](g), in the dose and purge of Ir(EtCp)(chd). Its barrier on the bare face is 3.97 eV. Made ten times faster both ways, it raises the growth a few cycles later from 0.069 to 0.24, the most of 21 tried that pile up no residue. Over the last 20 of 200 more cycles the mean growth is 0.3 with that haste, and 0.069 without."}}, "r²SCAN+rVV10": {"°C": [100, 150, 200, 250, 300, 350, 400], "Ir in a cycle": [0, 0, 0, 0.0078, 0.041, 0.12, 0.27], "Ir from the precursor alone, with no sink for its carbon": [0, 0, 0, 0, 0, 0, 0.018], "Ir from the precursor alone, if its residues can form solids, and its carbon graphite, with no barrier": [0, 0, 0, 0, 0, 0.014, 0.093], "C left in broken ligands by its first dose": [19, 19, 19, 19, 19, 19, 19], "at_350_°C_where_the_cycles_give_no_growth": {"left_on_each_nm2": {"CCHCHC(C)CC*": 2.6, "H*": 0.6, "CHCHC*": 0.28}, "most_limiting_step": "cyclo[C(CHCH3)CHCHCHCH]* → cyclo[C(CHCH3)CHCHCHCH](g), in the dose and purge of Ir(EtCp)(chd). Its barrier on the bare face is 4.53 eV. Made ten times faster both ways, it raises the growth a few cycles later from 0.12 to 0.57, the most of 21 tried that pile up no residue. Over the last 20 of 200 more cycles the mean growth is 0.57 with that haste, and 0.12 without."}}, "optB88-vdW": {"outcomes": {"50 to 125 °C": "unlimited growth, with solid C favoured", "150 to 350 °C": "self-limited growth, with solid C favoured", "375 to 650 °C": "unlimited growth, with solid C favoured"}, "°C": [100, 150, 200, 250, 300, 350, 400], "Ir in a cycle": [18, 0.22, 0.45, 0.73], "Ir from the precursor alone, with no sink for its carbon": [25, 0.039, 0.028, 0.036, 0.054, 0.18], "Ir from the precursor alone, if its residues can form solids, and its carbon graphite, with no barrier": [26, 0.021, 0.028, 0.036, 0.05, 0.17], "atoms a nm² in a cycle with longer doses of Ir(EtCp)(chd)": {"150 °C, where a longer dose's amounts are still changing": {"times as long": [1, 10, 100], "Ir": [0.22, 0.1, 0.088]}, "225 °C": {"times as long": [1, 10, 100], "Ir": [0.2, 0.5, 1.3]}, "250 °C": {"times as long": [1, 10, 100], "Ir": [0.45, 1.3, 3.6]}, "275 °C": {"times as long": [1, 10, 100], "Ir": [0.64, 2.3, 6.9]}, "300 °C": {"times as long": [1, 10, 100], "Ir": [0.73, 9.6]}, "325 °C": {"times as long": [1, 10, 100], "Ir": [2.9, 11]}, "350 °C": {"times as long": [1, 10, 100], "Ir": [3.4, 15]}}, "still_changing_in_the_last_cycle": "75 to 200 and 375 to 400 °C", "C left in broken ligands by its first dose": [14, 14, 14, 19, 19, 19, 19]}, "RPBE": {"°C": [100, 150, 200, 250, 300, 350, 400], "Ir in a cycle": [12, 28, 18, 19, 120], "Ir from the precursor alone, with no sink for its carbon": [2.4, 12, 9.9, 5.5, 2.5, 0.55], "Ir from the precursor alone, if its residues can form solids, and its carbon graphite, with no barrier": [2.4, 12, 9.9, 5.6, 4.8, 35], "atoms a nm² in a cycle with longer doses of Ir(EtCp)(chd)": {"325 °C, where a longer dose's amounts are still changing": {"times as long": [1, 10, 100], "Ir": [17, 45, 82]}, "350 °C, where a longer dose's amounts are still changing": {"times as long": [1, 10, 100], "Ir": [19, 50, 150]}}, "still_changing_in_the_last_cycle": "75 and 250 to 350 °C", "earlier_cycles_that_did_grow_where_the_last_doesn't,_if_ten_or_more": {"75 °C": 24, "100 °C": 15}, "where_the_layer_swings_from_cycle_to_cycle_so_that_the_last_ones'_mean_is_given": "425 °C", "C left in broken ligands by its first dose": [11, 12, 13, 13, 13, 13, 13], "at_100_°C_where_the_cycles_give_no_growth": {"most_limiting_step": "Ir(cyclo[C(CHCH3)CHCHCHCH])* → Ir* + cyclo[C(CHCH3)CHCHCHCH]*, in the dose and purge of NH3. Its barrier on the bare face is 1.21 eV. Made ten times faster both ways, it raises the growth a few cycles later from 0.048 to 0.91, the most of 16 tried that pile up no residue. Over the last 20 of 200 more cycles the mean growth is 1 with that haste, and 0.054 without. It makes a bare adatom, which real growth may not need."}}, "rev-vdW-DF2, if every adsorbate crowds every other": {"50 to 100 °C": "unlimited growth, with solid C favoured", "125 °C": "self-limited growth, with solid C favoured", "150 to 275 °C": "no growth of Ir, with solid C favoured", "300 to 400 °C": "self-limited growth, with solid C favoured", "425 to 475 °C": "unlimited growth, with solid C favoured", "500 to 525 °C": "no growth of Ir, with solid C favoured", "550 to 575 °C": "self-limited growth, with solid C favoured", "600 to 650 °C": "unlimited growth, with solid C favoured"}}, "one_simulated_cycle": {"about": "Cycle 6 of rev-vdW-DF2's simulation at 400 °C, on each nm². Only the largest amounts are given.", "doses": [{"dose": "Ir(EtCp)(chd)", "gases_given_off_less_taken_up": {"H2(g)": 13, "Ir(EtCp)(chd)(g)": -4.4, "C6H6(g)": 3.8, "cyclo[C(CHCH3)CHCHCHCH](g)": 2.5, "N2(g)": 0.071, "HCN(g)": 0.0077}, "left_after_its_purge": {"CCHCHC(C)CC*": 1.9, "N*": 0.81, "CHCHC*": 0.75, "CCHCHCC*": 0.69}}, {"dose": "NH3", "gases_given_off_less_taken_up": {"H2(g)": 200000, "NH3(g)": -130000, "N2(g)": 65000, "HCN(g)": 17}, "left_after_its_purge": {"N*": 0.95, "C*": 0.7, "C2*": 0.5}}]}, "simulated_window_up_to_400_°C": {"rev-vdW-DF2": "400 °C", "r²SCAN+rVV10": "none", "optB88-vdW": "none", "RPBE": "325 to 350 °C", "agreement": "The functionals disagree on whether there is one.", "rev-vdW-DF2, if every adsorbate crowds every other": "none", "what the precursor's own deposition leaves of each window if its carbon can also become graphite with no barrier": {"rev-vdW-DF2": "none", "RPBE": "350 °C"}, "caveat": "Within rev-vdW-DF2's window, a long dose of the precursor by itself favours solid C. It might go on decomposing on that solid, which the model can't show, so a real window may end far lower.", "solids_within_a_cycle": "At 400 °C rev-vdW-DF2 favours solid C after Ir(EtCp)(chd), by 0.79 eV an atom. The model keeps such atoms on top, for another dose to remove, so a real film may be less pure, or that solid.", "self-limited growth, without the window's other conditions": {"rev-vdW-DF2": "250 to 400 °C", "r²SCAN+rVV10": "375 to 400 °C", "optB88-vdW": "150 to 350 °C", "RPBE": "325 to 350 °C"}}}